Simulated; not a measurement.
{"step": "SiH4* + F* → SiH3* + HF*", "face": "Mo₃Si(110)", "about": "Part of a network of reactions for the thermal atomic layer deposition of Mo3Si on itself. The slab was cut from the crystal at rev-vdW-DF2's lattice (a = 4.891 Å), and is 6.7 Å thick, with its lowest 44% of atoms held and Si outermost. In rev-vdW-DF2 it had the lowest surface energy of 15 endings of 5 low-index faces that aren't polar, each in its smallest cell, at chemical potentials midway between those of the film's equilibria with its two neighbouring solids. In rev-vdW-DF2's tests of this slab with Cl, CO and an adatom, a finer k-mesh than the energies' moved an energy of adsorption by up to 0.008 eV (0.5%), a wider cell (where the site was the same) by 0.005 eV (0.3%), and more held layers by 0.05 eV (3.1%), where the percentages are of those energies' mean size.", "method": "Plane-wave PAW DFT in our DFT code. rev-vdW-DF2 made the structures and vibrations, from starts that learned potentials proposed, and r²SCAN+rVV10, optB88-vdW and RPBE are single points on those structures. optB88-vdW is close kin to rev-vdW-DF2, so their agreement shows little, and RPBE has no dispersion, so it binds large fragments too weakly. A star marks what is adsorbed. Each fragment is alone in its cell on a clean face, where a film that grows is crowded and rough. Energies are electronic, with no zero-point energy unless they say so. The slab is Mo48Si24, with its lowest 32 atoms held, in a cell of 1.35 nm² by 22.5 Å, with a dipole correction. Its k-mesh is 2×2 shifted for structures and 3×3 shifted for energies, which are extrapolated from a Gaussian smearing of 0.2 eV. Each energy had a search for lower electronic states. rev-vdW-DF2's also tested for a magnet, and the other methods have spin only where it found one. Wavenumbers are with the slab held still, so by the reduced mass the stretch of a bond to one of its atoms is too low, by up to about half where that atom is much the lighter. Reactants and products are each at their lowest found, and apart, from runs that aren't among those timed here. For a metal complex that any cycle doses, a whole silane, H2, O2, O3 and N2O, that is only among the forms in which it lands from the gas. Atoms count as bonded within 1.22 times the sum of their covalent radii plus 0.1 Å, and hollows of different stacking aren't told apart.", "search": "The learned potential PET-MAD began 18 scans and 40 guesses with the bonds half made, and refined the lowest, which it also tried at 24 other places. Another learned potential climbed from 32 copies of the lowest tops. DFT tried 1 of the lowest paths, and a lower one may exist. Moves between sites and conformers are taken to be faster than the step. One calculator jumped between all these structures, which is the likely cause of any warning on its trajectory's energy.", "known_errors": ["Against 15 barriers of small molecules on Ru, Rh, Ir and NiAl, derived from measurements (three are those of functionals that match molecular beams, one of them RPBE), the mean absolute error was 0.41 eV (46% of the mean size) in rev-vdW-DF2, 0.50 (55%) in r²SCAN+rVV10, 0.35 (39%) in optB88-vdW and 0.16 (18%) in RPBE. On average rev-vdW-DF2 put the 7 from the gas 0.56 eV (77%) too low, the 5 splittings on the surface 0.29 eV (31%) too low and the 3 recombinations 0.28 eV (22%) too high. In rev-vdW-DF2, 29 differences between them of over 0.2 eV (0.87 on average) were 58% off, and 86% had the right sign. So rev-vdW-DF2 missed our pass mark (0.2 eV and 25%, with differences under 50% off and 85% right in sign). RPBE met it. Trends between faces are barely tested. No measured case had a halogen, a precursor or a large ligand, or was on Mo or a silicide.", "A random 162 steps were searched again on PET-MAD alone, about three times as hard and from another seed. In rev-vdW-DF2 its top was over 0.1 eV lower (about 14% of a typical barrier) in 24, and that much higher in 11. Only 10 of the lower ones were converged saddles that lead to the products, and those were at most 0.5 eV lower.", "As a test of the program alone, VASP made r²SCAN+rVV10 single points on the same structures for 1099 steps of smaller fragments without spin. Its barriers differed from our DFT code's by a mean 0.004 eV (0.6% of their mean size), and by at most 0.03."], "outcome": "The top is a saddle that was converged on DFT's forces, with a negative curvature along its mode. DFT relaxations from its two sides gave the structures before and after it. Those could stop at 0.05 eV/Å, so either may be a shelf and no true minimum.", "top_above_the_reactants_eV": {"rev-vdW-DF2": 1.66, "r²SCAN+rVV10": 1.83, "optB88-vdW": 1.72, "RPBE": 1.66, "range": "0.17 eV, 10% of their mean size (0.17 eV without RPBE)"}, "reaction_energy_eV": {"rev-vdW-DF2": 1.17, "r²SCAN+rVV10": 1.15, "optB88-vdW": 1.3, "RPBE": 1.16, "range": "0.15 eV, 13% of their mean size (0.15 eV without RPBE)", "signs": "agree"}, "rates": {"about": "By transition-state theory, at kT/h over the highest in free energy of the top and the two sides, with no tunnelling, diffusion or count of equivalent paths. Where two fragments meet, a constant is per site, and is to be multiplied by both coverages. The adsorbate's atoms vibrate harmonically on a rigid slab, with imaginary modes and those under 50 cm⁻¹ raised to that, which understates the entropy of what is loosely bound.", "°C": [200, 300, 400], "forward": {"rev-vdW-DF2_zero_point_change_to_the_top_eV": -0.1, "rev-vdW-DF2_prefactor_over_the_top_at_300_°C_per_s": "9.6e+12", "log10_rate_constant_per_s": {"rev-vdW-DF2": [-3.7, -0.7, 1.4], "r²SCAN+rVV10": [-5.5, -2.2, 0.1], "optB88-vdW": [-4.3, -1.3, 0.9], "RPBE": [-3.6, -0.7, 1.4], "range": [1.9, 1.5, 1.3], "range_without_RPBE": [1.8, 1.5, 1.3]}}, "backward": {"rev-vdW-DF2_zero_point_change_to_the_top_eV": -0.09, "rev-vdW-DF2_prefactor_over_the_top_at_300_°C_per_s": "3.4e+11", "log10_rate_constant_per_s": {"rev-vdW-DF2": [7.4, 8.1, 8.6], "r²SCAN+rVV10": [5.3, 6.3, 7.1], "optB88-vdW": [8.1, 8.6, 9.0], "RPBE": [7.3, 8.0, 8.5], "range": [2.8, 2.3, 1.9], "range_without_RPBE": [2.8, 2.3, 1.9]}}}, "in_rev-vdW-DF2": {"apart": {"SiH4*": "Si to 2 Mo and 2 Si; H to 1 Mo (×2)", "F*": "F to 1 Si", "HF*": "no bond to the slab", "SiH3*": "Si to 2 Mo and 2 Si; H to 1 Mo (×2)"}, "along_the_path": {"before": {"eV_against_the_top_on_the_structures_mesh": -1.67, "parting_Si1–H3_Å": 1.71, "forming_H3–F6_Å": 2.71, "bonded": "Si to 2 Mo and 2 Si; H to 1 Mo (×2); F to 1 Si"}, "top": {"eV_against_the_top_on_the_structures_mesh": 0.0, "parting_Si1–H3_Å": 2.21, "forming_H3–F6_Å": 1.13, "bonded": "Si to 2 Mo and 2 Si; H to 1 Mo; F to 1 Si"}, "after": {"eV_against_the_top_on_the_structures_mesh": -0.32, "parting_Si1–H3_Å": 3.01, "forming_H3–F6_Å": 0.95, "bonded": "Si to 2 Mo and 2 Si; H to 1 Mo"}}, "at_the_top": {"bonds_to_the_slab_Å": {"Si1–Mo(s)": [2.56, 2.78], "Si1–Si(s)": [2.77, 2.79], "H4–Mo(s)": [1.83], "F6–Si(s)": [2.03]}, "own_bonds_Å": {"Si1–H2": 1.51, "Si1–H4": 1.71, "Si1–H5": 1.51, "H3–F6": 1.13}, "bader_charge_e": -0.66, "bader_charges_e": {"Si1": 1.51, "H2": -0.64, "H3": 0.38, "H4": -0.53, "H5": -0.64, "F6": -0.75}, "work_function_eV": {"clean": 4.7, "with_it": 4.9}, "d_band_centre_of_the_bonded_atoms_when_clean_eV": -0.28, "largest_move_of_a_slab_atom_Å": 0.17, "wavenumbers_cm-1": "627i 97 146 150 209 279 468 520 528 637 694 760 910 1037 1166 1479 2033 2046", "structure_Å": "Si1 0.00 0.00 1.72; H2 1.17 0.21 2.65; H3 -0.82 2.04 1.57; H4 0.53 -1.59 1.41; H5 -1.15 -0.36 2.63; F6 -1.32 2.98 1.97; Mo(s) 0.46 -1.71 -0.42; Mo(s) -0.33 1.25 -0.49; Si(s) -1.96 -0.88 -0.05; Si(s) 2.09 0.43 -0.05; Si(s) -1.96 3.23 0.06"}}, "run_times": ["a search for a fragment's poses with the learned potential PET-MAD (77 atoms): 244 s on 16 vCPUs (AMD EPYC).", "a search for a step's saddles with the learned potential PET-MAD (78 atoms): 2,019 s on 16 vCPUs (AMD EPYC).", "rev-vdW-DF2 search for a saddle and its ends in our DFT code, with the learned potential PET-MAD choosing the steps (78 atoms): 488 s on 16 vCPUs (AMD EPYC).", "rev-vdW-DF2 relaxation of a slab in our DFT code (72 atoms): 31 s on 16 vCPUs (AMD EPYC).", "rev-vdW-DF2 single point on a slab in our DFT code, with a search for lower electronic states, 3 runs (72 to 78 atoms): 19 to 384 s each on 16 vCPUs (AMD EPYC).", "r²SCAN+rVV10 single point on a slab in our DFT code, with a search for lower electronic states, 2 runs (72 to 78 atoms): 95 to 195 s each on 16 vCPUs (AMD EPYC).", "optB88-vdW single point on a slab in our DFT code, with a search for lower electronic states, 2 runs (72 to 78 atoms): 30 to 85 s each on 16 vCPUs (AMD EPYC).", "RPBE single point on a slab in our DFT code, with a search for lower electronic states, 2 runs (72 to 78 atoms): 39 to 51 s each on 16 vCPUs (AMD EPYC).", "searches for saddles and their ends with a learned potential, and not DFT (78 atoms): 20 s on one shared H100.", "rev-vdW-DF2 force constants of an adsorbate by finite differences in our DFT code (78 atoms): 577 s on 16 vCPUs (AMD EPYC)."]}